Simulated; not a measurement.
{"formula": "YSi2", "space_group": "P6/mmm", "property": "Bader charges", "method": {"name": "r²SCAN, with Bader's analysis of the density", "program": "our DFT code", "known_error": "In our tests on over 100 crystals, our DFT code's and VASP's mean charges of an element differed by 0.01 e in the median, and by about 0.3 e at most, in perchlorates, where our DFT code's match a calculation with all the electrons."}, "notes": ["A Bader charge is not an oxidation state: in a salt it's usually smaller, and in an alloy it also counts how the atoms share the space.", "Our own script averages the atoms' charges, and gives any maximum of the density on a bond between two like atoms of a non-metal or metalloid to those atoms.", "Electrons between the atoms, as in an electride, count as an atom's unless the density has a maximum there.", "The remaining notes are on the crystal's structure and ground state.", "A real form can lie above another if it is made at high pressure or temperature. DFT can also misrank two forms, as r²SCAN puts rutile above anatase, and hcp Co above bcc."], "structure": {"cell": {"a": 4.066, "c": 4.002}, "sites": [["Y", "1a", 0, 0, 0], ["Si", "2d", "1/3", "2/3", 0.5]], "relaxed_in": "r²SCAN", "starting_structure": "a calculated one from the Materials Project"}, "values": {"mean_charges_e": {"Y": 1.63, "Si": -0.81}, "mean_basin_volumes_Å3": {"Y": 15.5, "Si": 20.9}}, "ground_state": {"method": "r²SCAN", "program": "our DFT code", "energy_above_hull_meV_per_atom": 96, "magnetic_order": "none"}, "notes_on_the_results": {"notes": ["The remaining notes are on the crystal's structure and ground state.", "Another structure of this formula, one from the Materials Project in space group I4_1/amd, lies 17 meV per atom below the crystal."]}, "run_times": {"this_property": ["Our DFT code, r²SCAN single point with Bader charges (3 atoms, 4,352 k-points): 3 s on 4 vCPUs (AMD EPYC)."]}}